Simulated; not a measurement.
{"formula": "Sr3Pd2Ge3", "space_group": "Cmcm", "property": "plasma frequency and Fermi velocity", "method": {"name": "r²SCAN", "program": "The DFT code and BoltzTraP2 26.3.1", "known_error": "In our tests on 28 metals, its plasma frequencies missed the measured ones by 13% in the median and were mostly too high, most of all in the magnets Fe and FeSn, at 1.7 and 2.6 times the measured."}, "notes": ["BoltzTraP2 interpolated the bands from 707 irreducible k-points. The sums over the Fermi surface are at 300 K, without spin–orbit coupling. The plasma frequency is Drude's, unscreened. All electrons are taken to have one mean free path λ, which isn't calculated. Correlations that make electrons heavier are left out."], "values": {"plasma_frequency_eV": 3.31, "rms_fermi_velocity_1e5_m_per_s": 3.82, "resistivity_times_mean_free_path_1e-16_ohm_m2": 19.0, "lowest_plasma_frequency_eV": 2.33, "highest_plasma_frequency_eV": 4.32, "resistivity_times_mean_free_path_along_best_axis_1e-16_ohm_m2": 11.7, "resistivity_times_mean_free_path_along_worst_axis_1e-16_ohm_m2": 33.9}, "structure": {"cell": {"a": 4.476, "b": 11.366, "c": 15.296}, "sites": [["Sr", "4c", 0, 0.1358, 0.25], ["Sr", "8f", 0, 0.4228, 0.1087], ["Pd", "8f", 0, 0.2868, 0.5982], ["Ge", "4c", 0, 0.8315, 0.25], ["Ge", "8f", 0, 0.144, 0.0385]], "relaxed_in": "r²SCAN", "starting_structure": "a calculated one from the Alexandria database"}, "ground_state": {"method": "r²SCAN", "program": "dft", "energy_above_hull_meV_per_atom": 101, "magnetic_order": "none"}, "notes_on_the_results": {"notes": ["The plasma frequency is 4.32 eV along a, 2.95 along c and 2.33 along b, with a root mean square of 3.31. On their own k-mesh, these sums have 0.70 states per eV and atom at the Fermi level.", "The resistivity times λ is 11.7 × 10⁻¹⁶ Ω m² along a, 23.3 along c and 33.9 along b, with a harmonic mean of 19.0."]}, "run_times": {"this_property": ["r²SCAN single point with band energies, 7 runs (16 atoms, 180 k-points): from 20 s (bands at 50 k-points) to 91 s (bands at 320 k-points) on 16 vCPUs (Intel Xeon), summing to 6.8 min.", "BoltzTraP2, band interpolation and Boltzmann transport, 4 runs (16 atoms, 10 bands): from 3 s (50 irreducible k-points) to 5 s (707 irreducible k-points) on 4 vCPUs (Intel Xeon), summing to 15 s.", "Together these used 1.8 vCPU-hours."]}}